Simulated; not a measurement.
{"formula": "Hf2ZrIr", "space_group": "Cmcm", "property": "Mössbauer parameters", "of": {"nucleus": "193Ir"}, "method": {"name": "r²SCAN", "program": "dft", "known_error": "These runs use's own PAW data, which differ from the ground state's."}, "notes": ["Spin–orbit coupling is left out, which can move the gradients at and beside Hf and Ir. In our tests it moved some heavy elements' by next to nothing, and Bi's in Bi₂Se₃ by over half."], "values": {"sites": {"Ir": {"isomer_shift_mm_per_s": 2.59, "quadrupole_splitting_mm_per_s": 5.85, "Vzz_1e21_V_per_m2": 36.2, "asymmetry": 0.55, "Vzz_axis": "along a"}}}, "structure": {"cell": {"a": 3.445, "b": 11.319, "c": 8.524}, "sites": [["Hf", "8f", 0, 0.1352, 0.0538], ["Zr", "4c", 0, 0.4397, 0.25], ["Ir", "4c", 0, 0.7339, 0.25]], "relaxed_in": "r²SCAN", "starting_structure": "a calculated one from the Alexandria database"}, "ground_state": {"method": "r²SCAN", "program": "dft", "energy_above_hull_meV_per_atom": 80, "magnetic_order": "none"}, "notes_on_the_results": {"notes": ["The parameters are for atoms at rest. Velocities are for the γ ray of 73 keV. The splitting has the sign of eQVzz, for the ground level's tabulated quadrupole moment Q of +751 mb (Stone, IAEA, INDC(NDS)-0833, 2021).", "By Löwdin's projections in the DFT code, Ir's d orbitals hold 7.97 electrons, and dxy + dx²−y² − (dxz + dyz)/2 − dz² is −0.08, with z along the axis of Vzz. These counts move charge from anions to cations, so they compare only between sites with like neighbours, and to about 0.03 electron. A positive imbalance makes Vzz more positive, but uneven p orbitals, which aren't counted, often outweigh it.", "The isomer shift is against Ir metal, from the density at the nucleus by a straight line that is fitted to the measured shifts of 7 sites. So few sites make the known error itself unsure, and five of them are complex ions, which we calculated in salts of our own choice."]}, "run_times": {"this_property": ["r²SCAN single point with electric field gradients (8 atoms, 2,430 k-points): 67 s on 16 vCPUs (Intel Xeon).", "r²SCAN single point with electric field gradients on a coarser k-mesh as a check (8 atoms, 1,080 k-points): 62 s on 4 vCPUs (Intel Xeon).", "r²SCAN single point (8 atoms, 576 k-points): 74 s on 4 vCPUs (Intel Xeon).", "Together these used 27 vCPU-minutes."]}}